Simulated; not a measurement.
{"formula": "Sc2BiP", "space_group": "R-3m", "property": "relaxed structure and formation energy", "method": {"name": "r²SCAN", "program": "dft", "known_error": "On compounds other than oxides and halides in our tests, it missed measured formation enthalpies by 0.06 eV per atom and volumes by 1.6% on average. Its competing phases and elements may have used any of our builds. Put on one zero, their energies agreed within 0.13 meV per atom in nine of ten, but about one magnetic run in fifty ended in another state."}, "notes": ["A learned potential took the relaxation's first steps, and DFT finished it. No distortion of lower symmetry was looked for, except any that an order of spins or orbitals brings, so the crystal may be unstable against one.", "The values with spin–orbit coupling rest on a further run, with no atom moved. All the others leave it out.", "The hull is built from a list of measured and predicted phases of these elements, in the same method. Most of those were relaxed by a learned potential and then loosely by DFT, which in a few left the potential's cell as it was.", "In our tests the cohesive energies of 22 transition metals missed by 0.4 eV per atom on average, and a compound carries its elements' errors in proportion.", "Without spin–orbit coupling, which lowers free atoms of Tl, Pb, Bi and Po, the cohesive energy is too high.", "The states at the Fermi level are averaged over about 0.1 eV.", "The formation energy is relative to hcp Sc (ferromagnetic in r²SCAN, unlike the real metal; the moments lower that metal by about 40 meV per Sc atom), rhombohedral Bi and black P (measured enthalpies usually start from red P or else from white P, which lies higher).", "Our list of phases has no other structure of this formula, so none was compared."], "values": {"formation_energy_eV_per_atom": -1.225, "energy_above_hull_meV_per_atom": 46, "cohesive_energy_eV_per_atom": 4.66, "band_gap_eV": 0.0, "states_at_fermi_level_per_eV_per_atom": 0.27, "unenhanced_sommerfeld_coefficient_mJ_per_K2_per_mol_of_atoms": 0.65, "density_g_per_cm3": 6.07, "volume_Å3_per_atom": 22.57, "magnetic_order": "none", "formation_energy_with_spin_orbit_eV_per_atom": -1.222, "band_gap_with_spin_orbit_eV": 0.0, "states_at_fermi_level_with_spin_orbit_per_eV_per_atom": 0.31, "dimensions_of_bonding": 3, "is_polar": false, "nearest_neighbours_Å": {"Sc–P": 2.68, "Sc–Bi": 2.99}, "neighbours": {"Sc": "3 P at 2.68 Å, 3 Bi at 2.99 Å and 3 Sc at 3.66 Å", "Bi": "6 Sc at 2.99 Å [octahedron, angles 82 to 98°]", "P": "6 Sc at 2.68 Å [PSc₆ octahedron, angles 86 to 94°]"}, "shortest_distances_of_other_pairs_Å": {"Bi–Bi": 3.93}, "lowest_mixture_of_other_formulas": [{"formula": "ScBi", "space_group": "P6_3/mmc", "share_of_atoms": 0.5, "formation_energy_eV_per_atom": -0.85, "structure_is_from": "our own calculations"}, {"formula": "ScP", "space_group": "Fm-3m", "share_of_atoms": 0.5, "formation_energy_eV_per_atom": -1.693, "structure_is_from": "the Materials Project"}], "energy_above_that_mixture_meV_per_atom": 46}, "structure": {"cell": {"a": 3.93, "c": 20.255}, "sites": [["Sc", "6c", 0, 0, 0.2375], ["Bi", "3a", 0, 0, 0], ["P", "3b", 0, 0, 0.5]], "relaxed_in": "r²SCAN", "before_relaxation": {"source": "a calculated one from the Alexandria database", "space_group": "R-3m", "cell": {"a": 3.876, "c": 20.834}, "sites": [["Sc", "6c", 0, 0, 0.2348], ["Bi", "3a", 0, 0, 0], ["P", "3b", 0, 0, 0.5]]}}, "notes_on_the_results": {"notes": ["Through its 3 P, Sc shares edges with 3 Sc, and corners with 9 Sc (Sc–P–Sc 94 to 180°). That count leaves out Bi.", "No lower state came from starting with parallel spins.", "Its electrons could fill whole bands, but these overlap the next by at least 1.40 eV."]}, "run_times": {"relaxation_and_ground_state": ["The learned potential PET-MAD, first guess at the structure, which DFT may not use (4 atoms): 14 s on 4 vCPUs (AMD EPYC).", "r²SCAN single point, 4 runs (4 atoms): from 6 s (392 k-points, light settings) to 10 s (392 k-points, spin-polarised, light settings) on 4 vCPUs (Intel Xeon), summing to 33 s.", "r²SCAN relaxation (4 atoms, 500 k-points, 5 steps): 13 s on 4 vCPUs (Intel Xeon).", "r²SCAN relaxation (4 atoms, 2,704 k-points, 4 steps): 10 s on 16 vCPUs (AMD EPYC).", "r²SCAN single point with band energies (4 atoms, 500 k-points, bands at 266 k-points): 12 s on 4 vCPUs (Intel Xeon).", "r²SCAN single point with density of states (4 atoms, 1,728 k-points): 14 s on 4 vCPUs (AMD EPYC).", "r²SCAN+SOC single point with density of states (4 atoms, 1,728 k-points): 13 s on 16 vCPUs (AMD EPYC).", "Together these used 12 vCPU-minutes."]}}